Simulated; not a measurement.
{"formula": "Ba4Mg3In", "space_group": "P4/mmm", "property": "Bader charges", "method": {"name": "r²SCAN, with Bader's analysis of the density", "program": "our DFT code", "known_error": "In our tests on over 100 crystals, our DFT code's and VASP's mean charges of an element differed by 0.01 e in the median, and by about 0.3 e at most, in perchlorates, where our DFT code's match a calculation with all the electrons."}, "notes": ["Sites are numbered by element in the order of the structure's list, and are given only where an element's atoms differ by 0.05 e or more.", "A Bader charge is not an oxidation state: in a salt it's usually smaller, and in an alloy it also counts how the atoms share the space.", "Our own script averages the atoms' charges, and gives any maximum of the density on a bond between two like atoms of a non-metal or metalloid to those atoms.", "Electrons between the atoms, as in an electride, count as an atom's unless the density has a maximum there."], "structure": {"cell": {"a": 4.325, "c": 17.544}, "sites": [["Ba", "2g", 0, 0, 0.1278], ["Ba", "2g", 0, 0, 0.3833], ["Mg", "1c", 0.5, 0.5, 0], ["Mg", "2h", 0.5, 0.5, 0.2531], ["In", "1d", 0.5, 0.5, 0.5]], "relaxed_in": "r²SCAN", "starting_structure": "a calculated one from the Alexandria database"}, "values": {"mean_charges_e": {"Ba": 0.96, "Mg": -0.84, "In": -1.32}, "charges_of_unlike_sites_e": {"Ba1": 0.9, "Ba2": 1.02, "Mg1": -0.89, "Mg2": -0.82}, "mean_basin_volumes_Å3": {"Ba": 35.2, "Mg": 46.2, "In": 48.8}}, "ground_state": {"method": "r²SCAN", "program": "our DFT code", "energy_above_hull_meV_per_atom": 55, "magnetic_order": "none"}, "run_times": {"this_property": ["Our DFT code, r²SCAN single point with Bader charges (8 atoms, 256 k-points): 10 s on 4 vCPUs (AMD EPYC)."]}}